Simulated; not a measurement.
{"formula": "Hg3RuF6", "space_group": "P-31m", "property": "plasma frequency and Fermi velocity", "method": {"name": "r²SCAN", "program": "The DFT code and BoltzTraP2 26.3.1", "known_error": "In our tests on 28 metals, its plasma frequencies missed the measured ones by 13% in the median and were mostly too high, most of all in the magnets Fe and FeSn, at 1.7 and 2.6 times the measured."}, "notes": ["BoltzTraP2 interpolated the bands from 11237 irreducible k-points. The sums over the Fermi surface are at 300 K, without spin–orbit coupling. The plasma frequency is Drude's, unscreened. All electrons are taken to have one mean free path λ, which isn't calculated. Correlations that make electrons heavier are left out.", "These are the figures of the magnetic order that is given, and can change much with that order.", "The remaining notes are on the crystal's structure and ground state.", "Without a U, r²SCAN can turn an insulating oxide or halide with moments into a metal.", "The magnetic orders were compared without spin–orbit coupling, which is strong on Ru, and can change which is lowest.", "r²SCAN can give a metal moments that are too large, or that the real one lacks, and can choose the wrong order."], "caution": "Some of these results are doubtful; see the notes after them.", "values": {"plasma_frequency_eV": 4.23, "rms_fermi_velocity_1e5_m_per_s": 7.6, "resistivity_times_mean_free_path_1e-16_ohm_m2": 25.7, "lowest_plasma_frequency_eV": 0.11, "highest_plasma_frequency_eV": 5.18, "resistivity_times_mean_free_path_along_best_axis_1e-16_ohm_m2": 17.1, "resistivity_times_mean_free_path_along_worst_axis_1e-16_ohm_m2": null}, "structure": {"cell": {"a": 5.101, "c": 7.287}, "sites": [["Hg", "1a", 0, 0, 0], ["Hg", "2c", "1/3", "2/3", 0], ["Ru", "1b", 0, 0, 0.5], ["F", "6k", 0.2954, 0, 0.3463]], "relaxed_in": "r²SCAN", "starting_structure": "a calculated one from the Alexandria database"}, "ground_state": {"method": "r²SCAN", "program": "dft", "energy_above_hull_meV_per_atom": 39, "magnetic_order": "antiferromagnetic", "kind_of_order_is_decided_in_this_method": false}, "notes_on_the_results": {"notes": ["The plasma frequency is 5.18 eV in the ab plane and 0.11 along c, with a root mean square of 4.23. On their own k-mesh, these sums have 0.19 states per eV and atom at the Fermi level.", "The resistivity times λ is 17.1 × 10⁻¹⁶ Ω m² in the ab plane and 28000 along c, with a harmonic mean of 25.7. A product of over 999 isn't given as a value, since it is only rough, and the k-mesh's noise can make it far too low.", "A plasma frequency under 0.2 eV may be mostly the k-mesh's noise.", "The remaining notes are on the crystal's structure and ground state.", "The magnetic order is undecided, since the lowest states are too close to rank with confidence."]}, "run_times": {"this_property": ["r²SCAN single point with band energies, 53 runs (20 atoms, 300 k-points, spin-polarised): from 53 s (bands at 387 k-points) to 3.5 min (bands at 320 k-points) on 16 vCPUs, summing to 99 min.", "BoltzTraP2, band interpolation and Boltzmann transport, 4 runs (20 atoms, 14 bands): from 10 s (70 irreducible k-points) to 20 s (475 irreducible k-points) on 4 vCPUs (AMD EPYC), summing to 64 s.", "BoltzTraP2, band interpolation and Boltzmann transport, 2 runs (20 atoms, 14 bands): 58 s (3,978 irreducible k-points) and 5.6 min (11,237 irreducible k-points) on 32 vCPUs (Intel Xeon).", "Together these used 30 vCPU-hours."]}}